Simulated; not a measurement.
{"formula": "LaIr2Zn3", "space_group": "P6/mmm", "property": "orbital make-up of the electronic states", "method": {"name": "r²SCAN, with Löwdin's projections of the states", "program": "our DFT code", "known_error": "In our tests on 61 crystals, our DFT code and VASP agreed within 0.05 eV on a centre and 1 point on a share nine times in ten, but another choice of orbitals often changes a share by 10 to 60% of itself, and typically moves a centre by 0.1 eV, or by 0.3 for an early metal's d and 0.7 for a metal's p."}, "notes": ["Our DFT code projects the states on free atoms' orbitals, made orthogonal by Löwdin's method, and our own script averages over energy, so counts and shares are approximate.", "A shell's centre is the mean energy of the middle 80% of its filled states, over all its element's atoms, and its marks are the means around their 10% and 90% points. Its count includes its share of the bonds, so a formally empty shell has one too.", "In our tests against measurement (in arXiv:1505.05245 and arXiv:2007.11150), r²SCAN put the d states of Zn and Cd 1.6 to 3.2 eV too high.", "Energies are from the Fermi level, and states are counted down to −12 eV, or −17 for La 5d and Zn 3d. A shell may have gaps between its marks, so its centre is a mean and needn't be a level. Weight in a distant band can pull a mark far out, and the centre too.", "Densities of states are of both spins, and are converged to about 5%, except beside narrow peaks and in dips. Those at the Fermi level are averaged over about 0.1 eV, so beside a steep edge they take in its tail.", "The d shell of La is wide enough to take in part of the neighbours' states, so its weight in the filled states and at the Fermi level can be too high.", "The f shell of La is empty in the free atom, so its count is mixed in from other states, and its weight in the filled states and at the Fermi level depends much on the projection.", "These states are calculated without spin–orbit coupling, which would split Ir 5d."], "caution": "Some of these results are doubtful; see the notes after them.", "structure": {"cell": {"a": 9.394, "c": 4.169}, "sites": [["La", "1a", 0, 0, 0], ["La", "2d", "1/3", "2/3", 0.5], ["Ir", "6l", 0.1846, 0.3692, 0], ["Zn", "3f", 0.5, 0, 0], ["Zn", "6k", 0.2911, 0, 0.5]], "relaxed_in": "r²SCAN", "starting_structure": "a calculated one from the Alexandria database"}, "values": {"filled_shells": {"La 5d": {"electrons_per_atom": 2.3, "centre_eV": -3.19, "lower_mark_eV": -6.6, "upper_mark_eV": -0.7}, "La 4f": {"electrons_per_atom": 0.2, "centre_eV": -2.11, "lower_mark_eV": -4.5, "upper_mark_eV": -0.6}, "Ir 5d": {"electrons_per_atom": 8.4, "centre_eV": -2.6, "lower_mark_eV": -5.0, "upper_mark_eV": -1.2}, "Zn 3d": {"electrons_per_atom": 9.9, "centre_eV": -7.46, "lower_mark_eV": -7.9, "upper_mark_eV": -6.9}}, "states_at_the_fermi_level_per_eV_per_atom": 0.39, "mean_states_per_eV_per_atom_in_ranges_from_the_fermi_level": {"−1.5 to 0 eV": 0.49, "−0.3 to 0 eV": 0.3, "0 to 0.3 eV": 0.32, "0 to 1.5 eV": 0.51}, "shares_at_the_fermi_level_percent": {"Ir 5d": 31, "La 5d": 21, "La 4f": 2, "Zn 3d": 2, "the rest": 43}, "states_at_the_fermi_level_per_eV_per_atom_of_its_element": {"La 5d": 0.49, "La 4f": 0.055, "Ir 5d": 0.36, "Zn 3d": 0.015}}, "ground_state": {"method": "r²SCAN", "program": "our DFT code", "energy_above_hull_meV_per_atom": 0, "magnetic_order": "none"}, "notes_on_the_results": {"notes": ["Within 1.5 eV of the Fermi level the density of states, per eV and atom and averaged over about 0.1 eV, is highest (0.94) at the lower end of that range. Within 1.5 eV of the Fermi level it is lowest (0.26) at −0.25 eV.", "The rest of the states lies in shells that aren't named, such as most elements' outer s, or in no orbital, as between the atoms. At the Fermi level it is so large that the named shells are a poor description. Most metals' empty p shells aren't projected on, so their neighbours' counts and shares take in part of that weight."]}, "run_times": {"this_property": ["Our DFT code, r²SCAN single point with density of states (18 atoms, 225 k-points, 1,024-point k-mesh for the density of states): 36 s on 16 vCPUs (AMD EPYC)."]}}